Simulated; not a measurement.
{"formula": "Mg7Bi", "space_group": "Fm-3m", "property": "electric field gradients and quadrupole couplings", "method": {"name": "r²SCAN", "program": "dft", "known_error": "In our tests on 74 crystals, 83 quadrupole couplings of various elements lay typically 10% from the measured ones, and within 25% four times in five, though small ones can be far off."}, "notes": ["The gradients are for atoms at rest. Vzz is the tensor's principal value of largest size. A coupling is the size of eQVzz/h, for the isotope's tabulated quadrupole moment Q (Stone, IAEA, INDC(NDS)-0833, 2021). A site's number counts its element's sites in the structure's order.", "Spin–orbit coupling is left out, which can move the gradients at and beside Bi. In our tests it moved some heavy elements' by next to nothing, and Bi's in Bi₂Se₃ by over half."], "structure": {"cell": {"a": 9.082}, "sites": [["Mg", "4a", 0, 0, 0], ["Mg", "24d", 0, 0.25, 0.25], ["Bi", "4b", 0.5, 0.5, 0.5]], "relaxed_in": "r²SCAN", "starting_structure": "a calculated one from the Alexandria database"}, "values": {"sites": {"Mg1": {"Vzz_1e21_V_per_m2": 0.0}, "Mg2": {"Vzz_1e21_V_per_m2": 0.69, "asymmetry": 0.47, "Vzz_axis": "along ⟨110⟩ (towards a neighbouring Bi)", "isotope": "25Mg", "quadrupole_coupling_size_MHz": 3.32, "highest_NQR_line_MHz": 0.956}, "Bi": {"Vzz_1e21_V_per_m2": 0.0}}}, "ground_state": {"method": "r²SCAN", "program": "dft", "energy_above_hull_meV_per_atom": 61, "magnetic_order": "none"}, "run_times": {"this_property": ["r²SCAN single point with electric field gradients, 2 runs (8 atoms): 8 s (1,024 k-points) and 14 s (13×13×13 k-mesh) on 4 vCPUs (AMD EPYC)."]}}